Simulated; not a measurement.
{"formula": "SrAlSi", "space_group": "P6_3/mmc", "property": "orbital make-up of the electronic states", "method": {"name": "r²SCAN, with Löwdin's projections of the states", "program": "our DFT code", "known_error": "In our tests on 61 crystals, our DFT code and VASP agreed within 0.05 eV on a centre and 1 point on a share nine times in ten, but another choice of orbitals often changes a share by 10 to 60% of itself, and typically moves a centre by 0.1 eV, or by 0.3 for an early metal's d and 0.7 for a metal's p."}, "notes": ["Our DFT code projects the states on free atoms' orbitals, made orthogonal by Löwdin's method, and our own script averages over energy, so counts and shares are approximate.", "A shell's centre is the mean energy of the middle 80% of its filled states, over all its element's atoms, and its marks are the means around their 10% and 90% points. Its count includes its share of the bonds, so a formally empty shell has one too.", "Energies are from the Fermi level, and states are counted down to −17 eV. A shell may have gaps between its marks, so its centre is a mean and needn't be a level. Weight in a distant band can pull a mark far out, and the centre too.", "Densities of states are of both spins, and are converged to about 5%, except beside narrow peaks and in dips. Those at the Fermi level are averaged over about 0.1 eV, so beside a steep edge they take in its tail.", "The rest of the states lies in shells that aren't named, such as most elements' outer s, or in no orbital, as between the atoms. Most metals' empty p shells aren't projected on, so their neighbours' counts and shares take in part of that weight.", "The empty d shell of Sr is projected on for the shares, and not for the counts.", "The d shell of Sr is wide enough to take in part of the neighbours' states, so its weight at the Fermi level can be too high."], "values": {"filled_shells": {"Al 3p": {"electrons_per_atom": 2.5, "centre_eV": -3.18, "lower_mark_eV": -8.5, "upper_mark_eV": -0.5}, "Si 3p": {"electrons_per_atom": 3.5, "centre_eV": -2.98, "lower_mark_eV": -5.8, "upper_mark_eV": -1.5}}, "states_at_the_fermi_level_per_eV_per_atom": 0.41, "mean_states_per_eV_per_atom_in_ranges_from_the_fermi_level": {"−1.5 to 0 eV": 0.23, "−0.3 to 0 eV": 0.4, "0 to 0.3 eV": 0.42, "0 to 1.5 eV": 0.42}, "shares_at_the_fermi_level_percent": {"Sr 4d": 52, "Al 3p": 23, "Si 3p": 14, "the rest": 11}, "states_at_the_fermi_level_per_eV_per_atom_of_its_element": {"Sr 4d": 0.64, "Al 3p": 0.28, "Si 3p": 0.17}}, "structure": {"cell": {"a": 4.25, "c": 19.133}, "sites": [["Sr", "2a", 0, 0, 0], ["Sr", "2b", 0, 0, 0.25], ["Al", "4f", "1/3", "2/3", 0.1283], ["Si", "4f", "1/3", "2/3", 0.6217]], "relaxed_in": "r²SCAN", "starting_structure": "a calculated one from the Alexandria database"}, "ground_state": {"method": "r²SCAN", "program": "our DFT code", "energy_above_hull_meV_per_atom": 0, "magnetic_order": "none"}, "notes_on_the_results": {"notes": ["Within 1.5 eV of the Fermi level the density of states, per eV and atom and averaged over about 0.1 eV, is highest (0.62) at the upper end of that range. Within 1.5 eV of the Fermi level it is lowest (0.050) at −1.30 eV."]}, "run_times": {"this_property": ["Our DFT code, r²SCAN single point with density of states, 2 runs (12 atoms, 300 k-points, 1,296-point k-mesh for the density of states): 13 to 14 s each on 16 vCPUs (AMD EPYC).", "Of these, the runs added for the analysis of the shells (methods run: r²SCAN) used 3.7 vCPU-minutes.", "Of these, the runs added for the analysis of the Fermi level (methods run: r²SCAN) used 3.5 vCPU-minutes.", "A calculation may also rest on runs that weren't added for it."]}}